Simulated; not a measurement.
{"formula": "Y2Rh2CuSi3", "space_group": "Amm2", "property": "surface energy and work function", "of": {"face": "(0 0 1)", "terminations": ["Si, with 2 Rh at 1.28 Å, Si at 2.57 Å, Y at 3.75 Å and Cu at 4.91 Å beneath it as cut", "Y, with Si at 1.19 Å and Cu at 2.30 Å beneath it as cut"]}, "method": {"name": "r²SCAN on a slab", "program": "dft", "known_error": "In our r²SCAN tests, work functions were 0.2 eV too low on average and up to 0.7 (37 faces of 16 crystals), and five elements' mean surface energies within 21% of measurement; compounds' are untested."}, "notes": ["The surface stress is rough: in our test on one face of a metal, it went from 0.8 to 1.9 N/m with the mesh and the thickness.", "The cut breaks 24.6 Y–Rh (3.19 to 3.21 Å), 24.6 Y–Si (3.10 Å) and 6.1 Si–Si (2.40 Å) bonds per nm², for the two new faces together.", "The slab's two sides differ, so its energy and stress are their means, and any pair of numbers is in the order of the terminations.", "The slab is bare and stoichiometric. A learned potential (PET-OMat) chose its cut and starting positions, from which r²SCAN relaxed it, with its middle held. A reconstruction may have been missed, and no other thickness was tried."], "values": {"mean_surface_energy_J_per_m2": 1.63, "work_function_eV": [4.78, 2.64], "mean_tensile_surface_stress_averaged_over_directions_N_per_m": 0.0, "outer_atoms_move_out_from_slab_middle_A": [{"Si": -0.15}, {"Y": -0.3}]}, "structure": {"cell": {"a": 4.041, "b": 4.026, "c": 16.835}, "sites": [["Y", "2a", 0, 0, 0], ["Y", "2b", 0.5, 0, 0.2058], ["Rh", "2a", 0, 0, 0.3529], ["Rh", "2b", 0.5, 0, 0.8522], ["Cu", "2a", 0, 0, 0.6365], ["Si", "2a", 0, 0, 0.7755], ["Si", "2b", 0.5, 0, 0.4284], ["Si", "2b", 0.5, 0, 0.5709]], "relaxed_in": "r²SCAN", "starting_structure": "a guess, made by putting other elements into another crystal's structure, and relaxing or resizing it with learned potentials", "slab": {"atoms": 16, "thickness_A": 16.8, "surface_cell": {"a": 4.03, "b": 4.04, "gamma": 90.0}}}, "ground_state": {"method": "r²SCAN", "program": "dft", "energy_above_hull_meV_per_atom": 0, "magnetic_order": "none"}, "notes_on_the_results": {"notes": ["Another cut of this face gives 1.73 J/m², as the mean of its two sides."]}, "run_times": {"this_property": ["The learned potential PET-OMat, first guess at the structure, which DFT may not use (8 atoms): 12 s on 4 vCPUs (AMD EPYC).", "The learned potential PET-OMat, screening and relaxations of candidate slabs, 4 runs (at most 112 atoms): from 24 s (1 face) to 3.0 min (14 faces) on 16 vCPUs, summing to 4.7 min.", "r²SCAN relaxation in a fixed cell, 5 runs (cell with vacuum): from 23 s (16 atoms, 81 k-points, 4 steps) to 2.4 min (24 atoms, 45 k-points, 6 steps) on 16 vCPUs (Intel Xeon), summing to 6.0 min.", "r²SCAN single point, 9 runs: from 29 s (16 atoms, 196 k-points, cell with vacuum) to 2.1 min (24 atoms, 98 k-points, cell with vacuum) on 16 vCPUs (Intel Xeon), summing to 8.8 min.", "Together these used 5.2 vCPU-hours.", "These runs were for 5 cuts of its faces together."]}}